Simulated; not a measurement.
{"formula": "Zr3ZnC2", "space_group": "P6_3/mmc", "property": "Bader charges", "method": {"name": "r²SCAN, with Bader's analysis of the density", "program": "our DFT code", "known_error": "In our tests on over 100 crystals, our DFT code's and VASP's mean charges of an element differed by 0.01 e in the median, and by about 0.3 e at most, in perchlorates, where our DFT code's match a calculation with all the electrons."}, "notes": ["Sites are numbered by element in the order of the structure's list, and are given only where an element's atoms differ by 0.05 e or more.", "A Bader charge is not an oxidation state: in a salt it's usually smaller, and in an alloy it also counts how the atoms share the space.", "Our own script averages the atoms' charges, and gives any maximum of the density on a bond between two like atoms of a non-metal or metalloid to those atoms.", "Electrons between the atoms, as in an electride, count as an atom's unless the density has a maximum there."], "values": {"mean_charges_e": {"Zr": 1.76, "Zn": -1.04, "C": -2.12}, "charges_of_unlike_sites_e": {"Zr1": 1.91, "Zr2": 1.68}, "mean_basin_volumes_Å3": {"Zr": 13.5, "Zn": 25.0, "C": 14.7}}, "structure": {"cell": {"a": 3.335, "c": 19.677}, "sites": [["Zr", "2a", 0, 0, 0], ["Zr", "4f", "1/3", "2/3", 0.1326], ["Zn", "2b", 0, 0, 0.25], ["C", "4f", "1/3", "2/3", 0.572]], "relaxed_in": "r²SCAN", "starting_structure": "a calculated one from the Open Quantum Materials Database"}, "ground_state": {"method": "r²SCAN", "program": "our DFT code", "energy_above_hull_meV_per_atom": 65, "magnetic_order": "none"}, "run_times": {"this_property": ["Our DFT code, r²SCAN single point with Bader charges (12 atoms, 675 k-points): 11 s on 4 vCPUs (AMD EPYC)."]}}